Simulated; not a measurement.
{"formula": "BaMnCl4", "space_group": "I4_1/amd", "property": "magnetic ground state among collinear orders", "method": {"name": "r²SCAN+U+rVV10 (U = 1.7 eV on Mn)", "program": "dft", "known_error": "On oxides and halides with a U in our tests, it told rightly whether a magnet has a net moment or is an antiferromagnet in 158 of 184, missed measured ordered moments by 0.3 μB on average, and gave an order to 10 of 11 that really have none. Its competing phases and elements may have used any of our builds. Put on one zero, their energies agreed within 0.13 meV per atom in nine of ten, but about one magnetic run in fifty ended in another state."}, "notes": ["The moments are spins alone, and a site's is that within a sphere whose radius is about 0.4 of its atom's shortest bond.", "In our tests on five chlorides and bromides, the gap in r²SCAN with a U was up to 1.5 eV too narrow."], "caution": "Some of these results are doubtful; see the notes after them.", "structure": {"origin_choice": 2, "cell": {"a": 9.647, "c": 8.461}, "sites": [["Ba", "4a", 0, 0.75, 0.125], ["Mn", "4b", 0, 0.25, 0.375], ["Cl", "16h", 0, 0.0657, 0.1914]], "relaxed_in": "r²SCAN+U+rVV10 (U = 1.7 eV on Mn)", "starting_structure": "a calculated one from the Alexandria database"}, "values": {"magnetic_order": "antiferromagnetic", "kind_of_order_is_decided_in_this_method": true, "net_moment_μB_per_formula_unit": 0.0, "site_moments_μB": {"Mn": [4.33, -4.33], "Cl": [0.03, -0.03]}, "list_of_orders": [{"order": "the ground state's order (spins opposed in all of the Mn–Mn pairs at 5.27 Å)", "energy_meV_per_magnetic_atom": -0.8}, {"order": "spins opposed in 1/4 of the Mn–Mn pairs at 5.27 Å", "energy_meV_per_magnetic_atom": -0.6}, {"order": "spins opposed in half of the Mn–Mn pairs at 5.27 Å", "energy_meV_per_magnetic_atom": -0.4}, {"order": "spins opposed in 3/4 of the Mn–Mn pairs at 5.27 Å", "energy_meV_per_magnetic_atom": -0.3}, {"order": "parallel spins", "energy_meV_per_magnetic_atom": 0}]}, "ground_state": {"method": "r²SCAN+U+rVV10", "program": "dft", "energy_above_hull_meV_per_atom": 79}, "notes_on_the_results": {"notes": ["By their coarse meshes of k-points, the list's energies can be several meV off.", "The lowest orders that were compared lie within 1 meV per magnetic atom of each other, so in this method the crystal would order only below about 10 K, if at all, unless other pairs of spins couple more strongly.", "Spins are opposed in all of the Mn–Mn pairs at 5.27 Å. The spins form alternating (110) layers, 3.4 Å apart.", "This is the lowest state found from five collinear starts. The list's distances and energies, per Mn, are from rougher runs with fewer k-points, on the structure relaxed from parallel spins. With the full k-points, and relaxed only where that promised a gain, this state lies 0.8 meV per Mn below parallel spins. Relaxing this order promised next to no gain, so its structure is the one to which the parallel start relaxed."]}}